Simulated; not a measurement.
{"formula": "K3Er(SO4)3", "space_group": "Pc", "property": "effective masses", "method": {"name": "r²SCAN without spin–orbit coupling or phonons, as the bare bands' conductivity masses, averaged over each edge's carriers at 300 K", "program": "Our DFT code and BoltzTraP2 26.3.1"}, "notes": ["A carrier's mass is the harmonic mean over directions.", "The distance to the next band is the least at one k-point, among the states within 0.1 eV of the edge.", "A density-of-states mass gives the effective density of states at 300 K, and can lie under the conductivity mass where a band isn't parabolic.", "Real 4f levels, which are left out, can lie within the gap, and then take the place of a band edge.", "Values are capped at 50 mₑ. A heavier mass is only rough, and the interpolation's noise can make it far too light.", "The remaining notes are on the crystal's structure and ground state.", "Er is calculated as trivalent, with its 4f electrons held in the core, so their moment and levels are left out. Its PAW file is pslibrary's, regenerated with an added f projector that was set by agreement with VASP.", "The gap in r²SCAN is usually too narrow, but the 4f levels that are left out, above all Pr's and Tb's, can really lie inside a wide gap, and make the real one narrower still."], "caution": "Some of these results are doubtful; see the notes after them.", "values": {"electron_mass_mₑ": 0.67, "electron_masses_by_direction_mₑ": {"at 6° from the normal to the bc plane": 0.62, "at 6° from c": 0.64, "along b": 0.77}, "electron_density_of_states_mass_mₑ": 0.65, "effective_density_of_conduction_states_at_300_K_per_cm3": 1.3e+19, "conduction_bottom_at": "Γ", "distance_to_the_next_conduction_band_eV": 0.45, "hole_mass_mₑ": "over 50", "hole_masses_by_direction_mₑ": {"at 7° from c": 43, "at 7° from the normal to the bc plane": "over 50", "along b": "over 50"}, "hole_density_of_states_mass_mₑ": 15, "effective_density_of_valence_states_at_300_K_per_cm3": 1.5e+21, "valence_top_at": "Γ", "distance_to_the_next_valence_band_eV": 0.0}, "structure": {"cell": {"a": 9.19, "b": 14.648, "c": 8.982, "beta": 110.94}, "sites": [["K", "2a", 0, 0.013, 0], ["K", "2a", 0.1123, 0.4445, 0.2179], ["K", "2a", 0.1656, 0.2634, 0.9271], ["K", "2a", 0.5171, 0.487, 0.0128], ["K", "2a", 0.6176, 0.0758, 0.1751], ["K", "2a", 0.6412, 0.2634, 0.8881], ["Er", "2a", 0.3386, 0.1449, 0.4318], ["Er", "2a", 0.8469, 0.3256, 0.4729], ["S", "2a", 0.0043, 0.1936, 0.2551], ["S", "2a", 0.2624, 0.3461, 0.6301], ["S", "2a", 0.3539, 0.0456, 0.8057], ["S", "2a", 0.5062, 0.3101, 0.2686], ["S", "2a", 0.7618, 0.1552, 0.6136], ["S", "2a", 0.8363, 0.4479, 0.8189], ["O", "2a", 0.0718, 0.1436, 0.4087], ["O", "2a", 0.1015, 0.3201, 0.6206], ["O", "2a", 0.138, 0.202, 0.1978], ["O", "2a", 0.2124, -0.0028, 0.8087], ["O", "2a", 0.2566, 0.4301, 0.5405], ["O", "2a", 0.3271, 0.2705, 0.5614], ["O", "2a", 0.3398, 0.0571, 0.6375], ["O", "2a", 0.3573, 0.3565, 0.7998], ["O", "2a", 0.3788, 0.3714, 0.1816], ["O", "2a", 0.3805, 0.1323, 0.8907], ["O", "2a", 0.4455, 0.2159, 0.2705], ["O", "2a", 0.4844, 0.0198, 0.3837], ["O", "2a", 0.5866, 0.3423, 0.4359], ["O", "2a", 0.5986, 0.156, 0.6086], ["O", "2a", 0.6297, 0.3071, 0.1978], ["O", "2a", 0.6739, 0.4371, 0.8074], ["O", "2a", 0.7687, 0.1674, 0.4511], ["O", "2a", 0.8375, 0.07, 0.6866], ["O", "2a", 0.8442, 0.237, 0.7037], ["O", "2a", 0.8485, 0.4348, 0.6586], ["O", "2a", 0.8748, 0.1448, 0.1376], ["O", "2a", 0.8874, 0.4559, 0.3653], ["O", "2a", 0.9404, 0.3847, 0.9345], ["O", "2a", 0.9541, 0.2854, 0.2848]], "relaxed_in": "r²SCAN", "starting_structure": "a calculated one from the Materials Project"}, "ground_state": {"method": "r²SCAN", "program": "our DFT code", "energy_above_hull_meV_per_atom": 0, "magnetic_order_without_4f_moments": "none"}, "notes_on_the_results": {"notes": ["Holes, whose edge lies at Γ: 43.0 mₑ at 7° from c, 120 at 7° from the normal to the bc plane and 3000 along b, with a harmonic mean of 94. Their density-of-states mass, with all bands and valleys, is 15.1 mₑ. At the edge's own wavevector, the next band lies 0.06 eV lower. Among the states within 0.1 eV of the edge, that vertical distance falls to zero."], "on_the_method": {"known_error": "We have no test on bands as narrow as its holes', whose masses depend strongly on the functional, and whose real carriers often hop as small polarons."}}, "run_times": {"this_property": ["Our DFT code, r²SCAN single point with band energies, 5 runs (76 atoms, 12 k-points): from 47 s (bands at 20 k-points) to 22 min (bands at 320 k-points) on 16 vCPUs, summing to 52 min.", "BoltzTraP2, band interpolation and Boltzmann transport (76 atoms, 21 bands, 253 irreducible k-points): 3 s on 4 vCPUs (AMD EPYC).", "Together these used 14 vCPU-hours."]}}